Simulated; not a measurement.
{"formula": "Zr5AlPb2", "space_group": "I4/mcm", "property": "pair of antisites", "of": {"defect": "Al and Pb on each other's sites", "charge": 0}, "method": {"name": "r²SCAN supercell, relaxed in a fixed cell", "program": "dft", "known_error": "It wasn't checked against measurement; in our tests larger cells changed it by up to 0.52 eV, and may change it by more where the two atoms aren't neighbours or leave their sites."}, "notes": ["Two nearby atoms of unlike elements, from among Al, Pb and Zr, were exchanged in a ferromagnetic supercell of 48 atoms that repeats every 11.3 Å, and all atoms were relaxed in the fixed cell.", "An element's sites are numbered in the order in which the structure lists them.", "The values leave out spin–orbit coupling."], "caution": "The crystal's structure or ground state is in some doubt; see the notes after the results.", "values": {"energy_to_exchange_two_nearby_atoms_eV": 0.61}, "structure": {"cell": {"a": 11.329, "c": 5.573}, "sites": [["Zr", "4b", 0, 0.5, 0.25], ["Zr", "16k", 0.0756, 0.2122, 0], ["Al", "4a", 0, 0, 0.25], ["Pb", "8h", 0.1645, 0.6645, 0]], "relaxed_in": "r²SCAN", "starting_structure": "a calculated one from the Materials Cloud three-dimensional crystals database, as copied in the data set Massive Atomic Diversity"}, "ground_state": {"method": "r²SCAN", "program": "dft", "energy_above_hull_meV_per_atom": 0, "magnetic_order": "ferromagnetic", "kind_of_order_is_decided_in_this_method": false}, "notes_on_the_results": {"notes": ["The cheapest pair is Al–Pb (4.46 Å), whose exchange takes 0.61 eV.", "The mean distance to the atoms that were nearest to each site goes from 2.88 to 2.97 Å with Pb on Al's site (8 Zr and 2 Al, which end at 2.86 to 3.02 Å) and from 3.12 to 3.04 Å with Al on Pb's site (10 Zr, which end at 2.87 to 3.23 Å).", "It changes the crystal's net moment by −1.31 μB.", "A learned potential (PET-OMat) gave DFT its first guess, and found no other low minimum by pushing the atoms around this pair, leaving aside any in which it goes back. Further pairs were relaxed only with that potential, which puts Pb–Zr1 (2.98 Å), Pb–Zr2 (3.06 Å), Pb–Zr2 (2.99 Å) and 4 more higher, though it can misrank them.", "The remaining notes are on the crystal's structure and ground state.", "The magnetic order is undecided, since the lowest states are too close to rank with confidence. DFT often gives a metal weak moments that the real one lacks, so this one's may not be real."]}, "run_times": {"this_property": ["The learned potential PET-OMat, relaxations of a supercell with an antisite pair (48 atoms, 8 defect positions): 24 s on 16 vCPUs (AMD EPYC).", "r²SCAN relaxation in a fixed cell, 2 runs (48 atoms, 16 k-points, spin-polarised, 4 steps): 5.2 to 7.5 min each on 16 vCPUs (AMD EPYC).", "r²SCAN single point, 2 runs (spin-polarised): 29 s (16 atoms, 375 k-points) and 15 min (48 atoms, 5×5×5 k-mesh) on 16 vCPUs (AMD EPYC).", "r²SCAN single point (16 atoms, 48 k-points, spin-polarised): 30 s on 4 vCPUs (AMD EPYC).", "Together these used 7.6 vCPU-hours.", "Its runs, timed or not, include those on the perfect crystal."]}}